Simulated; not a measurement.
{"formula": "KBaAu3H6", "space_group": "R3", "property": "refractive index and optical absorption", "method": {"name": "r²SCAN by independent particles, moved to HSE06's gap, without excitons, local fields, phonons or spin–orbit coupling", "program": "dft", "known_error": "In our tests on 54 crystals with direct gaps over 1.2 eV, it missed the refractive index measured below the gap by 3% on average, while Abbe numbers were about a quarter too high, and absorption near the edge was often only half the measured."}, "notes": ["If p, d or f levels of Au form a band edge, spin–orbit coupling mixes them, which can shrink the spread between polarisations.", "The onsets share the error of HSE06's gap. In our tests on 150 semiconductors to which it gave 1 to 4 eV, HSE06 missed the measured gap by 0.3 eV on average, and was up to about 1 eV too narrow in ionic ones.", "Coordinates of k are in the reciprocal axes of the conventional cell.", "The remaining notes are on the crystal's structure and ground state.", "The gap in r²SCAN is typically 20 to 30% too narrow, by our tests.", "With spin–orbit coupling a gap in r²SCAN is usually too narrow, so it needn't be nearer the real one than the gap without."], "caution": "Some of these results are doubtful; see the notes after them.", "structure": {"cell": {"a": 7.718, "c": 14.364}, "sites": [["K", "3a", 0, 0, 0], ["Ba", "3a", 0, 0, 0.4482], ["Au", "9b", 0.0691, 0.521, 0.9032], ["H", "9b", 0.0145, 0.2881, 0.3316], ["H", "9b", 0.0281, 0.7616, 0.1411]], "relaxed_in": "r²SCAN", "starting_structure": "a calculated one from the Alexandria database"}, "values": {"refractive_index_at_long_wavelengths": 1.99, "electronic_permittivity": 3.94, "refractive_index_at_589_nm": 2.12, "refractive_index_at_589_nm_by_polarisation": {"across c": 2.17, "along c": 2.0}, "birefringence_at_long_wavelengths": 0.103, "birefringence_at_589_nm": 0.177, "abbe_number": 9.1, "onset_of_direct_absorption_at_1_per_μm_eV": 3.19, "onset_above_band_gap_eV": 0.02, "onset_of_direct_absorption_at_10_per_μm_eV": 3.43, "direct_absorption_at_589_nm_per_μm": 0, "efficiency_of_an_ideal_solar_cell_0.5_μm_thick_by_direct_absorption_percent": 2.8}, "ground_state": {"method": "r²SCAN", "program": "dft", "energy_above_hull_meV_per_atom": 74, "magnetic_order": "none"}, "notes_on_the_results": {"notes": ["Every transition is moved up by 0.37 eV, which makes the least direct gap 3.19 eV, as in HSE06. That is also its band gap, to within 0.02 eV.", "The transition across r²SCAN's least direct gap, at a point near k = (0, 0, 1.44), is allowed: its Kane energy 2|p|²/m is 4.38 eV, as a mean over polarisations (6.6 across c and 0.00 along c). That is summed over the 2 transitions within about 0.03 eV of the lowest.", "Some polarisation reaches 1 per μm at 3.19 eV, and at 3.58 eV all of them do, a spread of 0.39 eV. By axis, it is first reached at 3.19 eV across c and 3.58 eV along c.", "Up to 10 eV, the mean ε₂, smoothed by 0.1 eV, has peaks of 5.1 at 3.8 eV, 4.6 at 4.6 eV and 3.7 at 5.6 eV.", "Sunlight (AM1.5G) offers 1.1 mA/cm² above the band gap of 3.18 eV, of which a film 500 nm thick on a mirror, with no reflection at its front, absorbs 1.1. With only the radiative loss of a perfect absorber with that gap, a film's efficiency would be 2.8%.", "Spin–orbit coupling, which is left out, narrows the least direct gap by 0.23 eV, and may move the onsets by as much."]}, "run_times": {"this_property": ["HSE06 single point with band energies (11 atoms, 50 k-points, bands at 4 k-points): 22 s on 16 vCPUs (AMD EPYC).", "r²SCAN single point with independent-particle optics (11 atoms, 81 k-points, 93 bands, k·p interpolation between the k-points): 47 s on 4 vCPUs (Intel Xeon).", "r²SCAN single point with independent-particle optics (11 atoms, 81 k-points, 1 k-point for the optics, 27 empty bands): 20 s on 4 vCPUs (Intel Xeon).", "Together these used 10 vCPU-minutes."]}}